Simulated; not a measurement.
{"formula": "Au2(Se2O5)(SeO3)2", "space_group": "C2/c", "property": "point defect", "of": {"defect": "Sm on Au's site", "site": ["Au", "4c", 0.25, 0.25, 0]}, "method": {"name": "HSE06 supercell at one k-point, with the atoms held where r²SCAN left them after a search in PBEsol, and corrected for its size, with the 4f electrons of Sm held in the core, as many as Sm³⁺ has", "program": "VASP 6.6.1, with our DFT code for the band gap and the permittivities, and pydefect 0.10.1 for the correction", "known_error": "This sort of defect wasn't checked systematically, but donors' levels deeper than 0.1 eV were 0.3 eV from measured ones on average, and anion vacancies' 0.5 eV; any level at which the 4f shell of Sm gains or loses an electron is missing, and so is any charge that needs one; it binds localised holes less deeply than our study in r²SCAN, by up to 2 eV in the widest gaps."}, "notes": ["An electron that might trap itself beside it wasn't sought.", "The remaining notes are on the crystal's structure and ground state.", "In our tests on compounds of Rh, Ir, Pd, Pt or Au with oxygen or a halogen, the gap in r²SCAN was typically 30 to 50% narrower than HSE06's, which may itself be too wide."], "caution": "Some of these results are doubtful; see the notes after them.", "structure": {"cell": {"a": 20.503, "b": 4.189, "c": 13.412, "beta": 115.25}, "sites": [["Au", "4a", 0, 0, 0], ["Au", "4c", 0.25, 0.25, 0], ["Se", "8f", 0.0757, 0.2509, 0.2486], ["Se", "8f", 0.1675, 0.2377, 0.5877], ["O", "4e", 0, 0.0173, 0.25], ["O", "8f", 0.0342, 0.3575, 0.1096], ["O", "8f", 0.0966, 0.0102, 0.499], ["O", "8f", 0.1285, 0.0451, 0.7537], ["O", "8f", 0.1772, 0.4122, 0.4777], ["O", "8f", 0.2337, 0.0501, 0.1243]], "relaxed_in": "r²SCAN", "starting_structure": "a measured one from the Crystallography Open Database"}, "values": {"stable_charges": null, "transition_levels": null}, "ground_state": {"method": "r²SCAN", "program": "our DFT code", "energy_above_hull_meV_per_atom": 0, "magnetic_order": "none"}, "notes_on_the_results": {"notes": ["Charges from +2 to −2 were calculated, in a supercell of 102 atoms whose images lie 12.0 Å apart. There, at one mean-value k-point, away from Γ, VASP relaxed 15 defect structures with PBEsol, and then, with r²SCAN, the best at each charge that the defect held. A relaxation stops, often at its first step in the second functional, once it is predicted to gain under 4 meV more in the first or 8 meV in the second, and that gain is counted. One that runs out of steps may have up to 50 meV left. The size correction (after Kumagai and Oba) uses a static permittivity of 5.4 to 10.7 by axis. Of two sites it is on the one that is lowest at a charge of 0, by 0.38 eV in PBEsol. Its other charges were started only there, and on another site its levels may differ.", "VASP then ran HSE06 on two of the defect's structures and on the perfect cell, with the atoms held. Those are the states that were stable in r²SCAN or might become so, and the hybrid hasn't tested any other charge. The valence-band top is the perfect cell's highest level, moved by r²SCAN's step from its k-point to the true top, and the gap of 3.0 eV is HSE06's by our DFT code. These values leave out spin–orbit coupling, which widens the ground state's gap by 0.05 eV.", "Its levels in HSE06 aren't settled, since the study in r²SCAN, with self-interaction taken out, traps a hole on it, and the hybrid binds it less than that study does, and by under 0.6 eV if at all, on a structure from that study.", "Counting from the valence-band top, the study from r²SCAN's energies, in the same gap, has (+1/0) at 0.62 eV. That study's energy at a charge of +1 isn't plain r²SCAN's, whose self-interaction tends to spread a carrier. The trapped hole's energy is taken from its orbital, as calculated in the same structure without that carrier.", "These further numbers aren't settled. By HSE06's own states, at +1 and 0, (+1/0) lies 0.05 eV above the valence-band top."]}, "run_times": {"this_property": ["Our DFT code, r²SCAN single point (34 atoms, 24 k-points): 18 s on 4 vCPUs (AMD EPYC).", "Our DFT code, HSE06 single point with band energies (34 atoms, 24 k-points, bands at 3 k-points): 4.2 min on 32 vCPUs (AMD EPYC).", "Our DFT code, r²SCAN single point with band energies (34 atoms, 48 k-points, bands at 4 k-points): 16 s on 16 vCPUs (AMD EPYC).", "Our DFT code, r²SCAN DFPT Γ-point phonons, permittivity and Born charges with their ground state (34 atoms, 40 k-points, further k-points of its own for the field's response): 3.6 min on 16 vCPUs (AMD EPYC).", "pydefect, finite-size charge corrections, 22 runs: 2 to 7 s each on 4 vCPUs, summing to 64 s.", "Its runs, timed or not, include those on the perfect crystal, and the semilocal search for the defect's structures."]}}